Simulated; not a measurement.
{"material": "amorphous SiO₂/largely crystalline HfO₂ with an oxide layer of 75% Ca and 25% Nb", "family": "dipole layers between amorphous silica and largely crystalline hafnia", "design": {"dopant": "Nb", "codopant": "Ca", "share": 75}, "added_cations_1e14_per_cm2": {"Ca": 5.44, "Nb": 1.81}, "method": "Learned potentials made this structure. NEP89 quenched the two films, and PET-MAD relaxed them, and then, with every mass set to 25 u, melted the middle of the stack at 5000 K, held it at 3200 K for 4.5 ps, cooled it to 1400 K in 9 ps and then to 100 K, and relaxed it. r²SCAN at 500 eV (PAW, Γ point, dipole correction) then relaxed it for up to 12 steps, towards 0.12 eV/Å. Atoms tagged 0 stayed where the potentials put them, and those tagged 2 moved as one body. The undoped stacks' and crystalline oxides' values were calculated beforehand in the DFT code, with the same PAW files. A threshold shift is the vacuum step of a blank, which is the same stack with a layer of HfO₂, less this stack's.", "check_against_measurements": "This method missed its check: for six elements, differences between mean shifts were 0.32 V off, where 0.25 was allowed and predicting no change gives 0.44. That supports a large change's direction, and not its size. The other quantities are unchecked. No measured shift was compared for Ca. No measured shift was compared for Nb.", "limits": "There is no silicon channel, gate metal or fixed charge, and the layer was put at the interface by hand. The potentials have no explicit long-range electrostatics. PET-MAD's energies favour large dipoles more than r²SCAN's do, so it probably exaggerates differences between layers. The slab's free faces can set its gap. The melt's height is fixed by an assumed volume for each oxide, which the added thickness mostly repeats.", "note": "This is one small glass. Its step scatters from glass to glass by 0.6 to 1.2 V, depending on the layer, so only the mean of many is a prediction. A state's shares are as the DFT code divides it among the atoms, and another division would give other shares.", "zero_of_the_shifts": "The blank only adds HfO₂ to HfO₂, which should shift nothing, yet its vacuum step lies 0.26 ± 0.05 V from that of the stack with no layer, for an unknown cause. So the zero of these shifts is unsure by about that much, and those from the blank were mostly more negative than the measured ones.", "threshold_shift_of_all_cells_V": {"mean": -0.777, "standard_error": 0.077, "cells": 128, "mean_from_the_stack_with_no_layer": -0.513}, "r2SCAN": {"vacuum_step_hafnia_less_silica_eV": -1.467, "slab_gap_eV": 4.002, "highest_filled_state_shares": {"O": 0.94, "Si": 0.04, "Hf": 0.0, "Ca": 0.01, "Nb": 0.0}, "lowest_empty_state_shares": {"O": 0.42, "Si": 0.01, "Hf": 0.55, "Ca": 0.01, "Nb": 0.01}, "threshold_shift_V": 0.469, "largest_force_left_eV_per_angstrom": 0.062, "dopants": {"Ca": {"effective_coordination_number": 4.48, "oxygen_bond_angstrom": 2.345, "share_of_its_oxygens_on_Si": 0.42, "share_of_its_oxygens_on_Hf": 0.42}, "Nb": {"effective_coordination_number": 3.85, "oxygen_bond_angstrom": 1.867, "share_of_its_oxygens_on_Si": 0.0, "share_of_its_oxygens_on_Hf": 0.5}}, "Si_O_Si_bridges": 44, "oxygens_on_one_Si": 8, "O_O_bonds": 0}, "structure_from_the_learned_potentials": {"cell_angstrom": [10.5, 10.5, 29.0], "elements": "O O Si Si Si Si O Si O O O Si O O O O O O O O Si Si Si Si O O O O O O O Si O O O O O O Si O Si O O O Si Si Si Si O O Si Si Si O O O Si O O O O O O Si Si Si O O O O O O Hf O O O Hf O Hf O O Hf Hf O Hf O O O O Hf O Hf Hf O O O O O O O O O O O O O O O O Hf O O Hf Hf O Hf O O O O Hf Hf Hf O Hf Hf Hf Hf O O O O O O Hf O O O O Hf Hf O O Hf Ca Ca O O Ca O O Ca Ca Nb O O O O O Nb O Ca O", "tags": "0100001111100111010100100100001000100110110110111110111110110001001100001121112222212221222111221122212121111112122221121212122112112221121121211111111111111111111", "positions_angstrom": [[1.488, 1.186, 7.033], [3.653, 1.352, 10.132], [5.208, 3.607, 6.377], [2.001, 6.512, 8.598], [0.108, 1.765, 7.727], [2.524, 10.424, 6.807], [0.313, 3.767, 11.101], [8.083, 1.083, 12.217], [3.51, 3.222, 11.828], [3.668, 0.761, 12.903], [6.998, 2.32, 12.185], [10.142, 4.735, 8.027], [2.964, 9.984, 8.326], [9.555, 8.637, 10.512], [4.837, 9.624, 10.23], [8.159, 0.547, 13.738], [0.076, 7.246, 5.233], [9.614, 8.246, 13.181], [6.92, 10.474, 6.246], [5.912, 9.329, 12.87], [5.449, 0.636, 6.579], [6.545, 5.991, 6.519], [4.138, 4.666, 11.629], [3.738, 6.014, 6.242], [5.057, 3.62, 7.993], [6.668, 3.864, 10.03], [7.717, 6.801, 5.763], [5.443, 2.107, 5.9], [2.614, 6.814, 5.409], [1.752, 9.341, 5.875], [2.331, 7.153, 9.992], [5.653, 4.68, 9.057], [9.348, 0.839, 7.218], [1.266, 7.563, 7.602], [6.874, 8.188, 10.674], [9.539, 5.99, 7.207], [3.376, 6.123, 7.827], [4.211, 7.817, 11.793], [9.623, 4.833, 10.914], [9.103, 8.836, 6.348], [5.492, 8.784, 11.434], [0.178, 1.75, 9.346], [10.342, 3.314, 7.247], [9.52, 1.668, 11.782], [6.89, 3.832, 11.633], [9.23, 7.217, 6.163], [3.172, 1.634, 11.688], [10.464, 7.528, 16.751], [4.47, 5.141, 10.087], [9.187, 4.695, 9.359], [0.28, 2.15, 10.931], [4.172, 0.146, 9.204], [2.754, 7.201, 11.538], [8.329, 4.587, 11.901], [10.159, 6.263, 11.489], [1.442, 8.03, 12.119], [10.3, 7.891, 11.775], [7.96, 9.428, 8.443], [1.545, 1.472, 11.613], [7.769, 0.059, 10.97], [6.523, 4.466, 5.951], [3.907, 4.44, 5.814], [3.986, 0.092, 6.06], [8.039, 9.21, 10.094], [1.427, 7.761, 5.985], [8.323, 10.082, 7.016], [5.64, 4.627, 12.334], [2.994, 5.71, 12.174], [5.176, 6.732, 6.052], [1.083, 5.178, 8.638], [6.45, 5.825, 8.169], [5.37, 0.556, 8.199], [7.49, 1.784, 19.648], [3.887, 5.823, 18.143], [7.5, 4.271, 21.944], [7.764, 0.394, 18.055], [5.761, 9.8, 18.002], [9.294, 5.671, 20.085], [7.5, 8.052, 23.323], [0.505, 6.805, 21.742], [4.0, 4.277, 21.954], [5.751, 5.388, 22.228], [3.998, 8.055, 23.329], [9.175, 8.244, 19.61], [5.75, 0.143, 22.236], [0.5, 4.276, 21.954], [9.25, 1.506, 23.716], [5.824, 0.419, 19.927], [2.249, 1.511, 23.723], [4.0, 2.807, 23.347], [5.75, 1.508, 23.714], [0.497, 7.041, 19.668], [7.408, 7.125, 19.628], [5.791, 2.947, 19.947], [2.25, 9.203, 23.76], [2.25, 3.955, 23.767], [4.091, 3.202, 18.1], [0.559, 0.45, 18.172], [9.246, 3.951, 23.765], [0.503, 9.53, 21.944], [3.992, 1.558, 21.76], [5.78, 8.269, 19.881], [2.248, 6.761, 23.707], [0.772, 8.338, 17.968], [7.498, 1.553, 21.758], [2.303, 2.91, 19.85], [9.246, 4.127, 16.27], [5.724, 5.686, 20.056], [7.45, 5.712, 18.153], [5.729, 4.373, 18.412], [10.409, 1.537, 15.617], [3.988, 6.806, 21.743], [9.418, 9.798, 18.369], [0.502, 8.053, 23.328], [5.752, 9.199, 23.755], [2.25, 0.149, 22.241], [7.5, 9.526, 21.937], [4.082, 8.472, 17.961], [6.074, 10.446, 16.129], [3.998, 9.53, 21.944], [2.412, 9.735, 18.196], [0.5, 2.806, 23.348], [4.054, 1.774, 19.649], [9.251, 6.756, 23.695], [0.537, 1.868, 19.672], [9.25, 5.387, 22.227], [2.25, 5.393, 22.232], [4.059, 7.212, 19.638], [4.013, 0.514, 18.068], [5.753, 3.953, 23.766], [9.204, 2.931, 19.836], [2.299, 0.419, 20.069], [5.748, 6.759, 23.694], [0.502, 1.558, 21.761], [7.5, 2.804, 23.344], [1.949, 5.608, 19.914], [9.301, 0.426, 20.123], [9.249, 9.196, 23.753], [9.453, 8.808, 16.422], [9.11, 4.384, 18.35], [9.252, 0.143, 22.237], [0.473, 3.403, 18.173], [7.498, 6.8, 21.74], [2.416, 4.297, 18.318], [3.135, 7.132, 16.134], [4.454, 10.061, 14.55], [2.002, 4.302, 16.352], [7.407, 3.117, 18.001], [9.764, 5.941, 14.025], [10.195, 6.242, 17.766], [2.411, 9.514, 16.103], [7.623, 8.896, 14.192], [0.559, 9.952, 14.846], [0.385, 3.358, 15.727], [0.782, 7.096, 15.467], [2.288, 8.211, 19.814], [5.785, 4.981, 16.398], [5.253, 7.646, 15.469], [7.927, 6.712, 15.088], [6.573, 6.659, 16.301], [0.337, 3.998, 14.069], [7.796, 1.542, 15.881], [7.006, 8.107, 17.682]]}, "structure_after_r2SCAN": {"cell_angstrom": [10.5, 10.5, 29.0], "elements": "O O Si Si Si Si O Si O O O Si O O O O O O O O Si Si Si Si O O O O O O O Si O O O O O O Si O Si O O O Si Si Si Si O O Si Si Si O O O Si O O O O O O Si Si Si O O O O O O Hf O O O Hf O Hf O O Hf Hf O Hf O O O O Hf O Hf Hf O O O O O O O O O O O O O O O O Hf O O Hf Hf O Hf O O O O Hf Hf Hf O Hf Hf Hf Hf O O O O O O Hf O O O O Hf Hf O O Hf Ca Ca O O Ca O O Ca Ca Nb O O O O O Nb O Ca O", "tags": "0100001111100111010100100100001000100110110110111110111110110001001100001121112222212221222111221122212121111112122221121212122112112221121121211111111111111111111", "positions_angstrom": [[1.488, 1.186, 7.033], [3.682, 1.376, 10.106], [5.208, 3.607, 6.377], [2.001, 6.512, 8.598], [0.108, 1.765, 7.727], [2.524, 10.424, 6.807], [0.351, 3.74, 10.96], [8.12, 1.034, 12.162], [3.511, 3.21, 11.852], [3.703, 0.667, 12.797], [7.021, 2.275, 12.173], [10.142, 4.735, 8.027], [2.964, 9.984, 8.326], [9.585, 8.583, 10.386], [4.84, 9.586, 10.182], [8.22, 0.486, 13.668], [0.076, 7.246, 5.233], [9.556, 8.232, 13.015], [6.92, 10.474, 6.246], [5.999, 9.301, 12.77], [5.449, 0.636, 6.579], [6.545, 5.991, 6.519], [4.164, 4.643, 11.646], [3.738, 6.014, 6.242], [5.057, 3.62, 7.993], [6.664, 3.835, 10.014], [7.717, 6.801, 5.763], [5.443, 2.107, 5.9], [2.614, 6.814, 5.409], [1.752, 9.341, 5.875], [2.354, 7.108, 10.004], [5.653, 4.68, 9.057], [9.348, 0.839, 7.218], [1.266, 7.563, 7.602], [6.884, 8.137, 10.589], [9.539, 5.99, 7.207], [3.376, 6.123, 7.827], [4.193, 7.867, 11.812], [9.64, 4.777, 10.824], [9.103, 8.836, 6.348], [5.528, 8.755, 11.366], [0.189, 1.684, 9.33], [10.342, 3.314, 7.247], [9.531, 1.676, 11.734], [6.906, 3.785, 11.608], [9.23, 7.217, 6.163], [3.19, 1.614, 11.66], [10.367, 7.208, 16.235], [4.482, 5.137, 10.109], [9.134, 4.665, 9.303], [0.307, 2.121, 10.892], [4.172, 0.146, 9.204], [2.769, 7.193, 11.542], [8.366, 4.526, 11.846], [10.179, 6.218, 11.363], [1.428, 8.018, 12.083], [10.287, 7.841, 11.664], [7.96, 9.428, 8.443], [1.566, 1.444, 11.58], [7.811, 0.022, 10.919], [6.523, 4.466, 5.951], [3.907, 4.44, 5.814], [3.986, 0.092, 6.06], [8.057, 9.166, 10.053], [1.427, 7.761, 5.985], [8.323, 10.082, 7.016], [5.674, 4.583, 12.334], [3.052, 5.722, 12.232], [5.176, 6.732, 6.052], [1.083, 5.178, 8.638], [6.45, 5.825, 8.169], [5.37, 0.556, 8.199], [7.438, 1.39, 19.111], [3.939, 5.427, 17.604], [7.448, 3.89, 21.38], [7.679, 0.003, 17.55], [5.682, 9.388, 17.544], [9.256, 5.274, 19.514], [7.449, 7.671, 22.759], [0.453, 6.424, 21.178], [3.948, 3.895, 21.39], [5.699, 5.006, 21.664], [3.947, 7.674, 22.765], [9.09, 7.857, 19.054], [5.699, -0.238, 21.672], [0.449, 3.894, 21.39], [9.198, 1.125, 23.152], [5.753, 0.031, 19.408], [2.198, 1.13, 23.159], [3.948, 2.426, 22.783], [5.699, 1.127, 23.15], [0.412, 6.656, 19.117], [7.35, 6.71, 19.057], [5.722, 2.554, 19.418], [2.199, 8.822, 23.196], [2.198, 3.574, 23.203], [4.032, 2.793, 17.546], [0.471, 0.112, 17.574], [9.195, 3.57, 23.201], [0.451, 9.148, 21.38], [3.941, 1.176, 21.196], [5.742, 7.885, 19.356], [2.197, 6.379, 23.143], [0.67, 7.982, 17.457], [7.447, 1.172, 21.194], [2.26, 2.545, 19.34], [9.174, 3.455, 15.728], [5.692, 5.303, 19.52], [7.388, 5.281, 17.587], [5.664, 3.971, 17.902], [11.274, 1.355, 14.883], [3.936, 6.424, 21.179], [9.354, 9.452, 17.851], [0.45, 7.672, 22.764], [5.701, 8.818, 23.191], [2.199, -0.232, 21.677], [7.449, 9.145, 21.373], [4.025, 8.1, 17.458], [5.993, 10.061, 15.682], [3.947, 9.149, 21.38], [2.36, 9.324, 17.613], [0.448, 2.425, 22.784], [3.981, 1.381, 19.098], [9.2, 6.375, 23.132], [0.514, 1.494, 19.098], [9.198, 5.006, 21.664], [2.198, 5.012, 21.668], [3.999, 6.841, 19.088], [3.958, 0.126, 17.523], [5.702, 3.572, 23.202], [9.175, 2.538, 19.209], [2.218, 0.049, 19.499], [5.697, 6.378, 23.13], [0.45, 1.177, 21.197], [7.448, 2.423, 22.78], [1.94, 5.259, 19.36], [9.26, 0.057, 19.583], [9.197, 8.815, 23.189], [9.316, 8.448, 15.954], [9.053, 3.966, 17.726], [9.2, -0.238, 21.673], [0.505, 3.067, 17.574], [7.447, 6.418, 21.176], [2.411, 3.948, 17.825], [2.914, 6.383, 15.408], [4.286, 9.655, 14.27], [2.056, 4.235, 15.866], [7.313, 2.709, 17.483], [9.579, 5.687, 13.692], [10.093, 5.866, 17.174], [2.336, 9.106, 15.596], [7.609, 8.826, 14.206], [0.646, 9.705, 14.257], [0.539, 3.108, 15.21], [0.669, 6.793, 14.942], [2.215, 7.821, 19.261], [5.787, 4.413, 15.826], [4.989, 7.11, 14.945], [7.71, 6.426, 14.573], [6.359, 6.203, 15.754], [0.396, 3.936, 13.642], [7.265, 1.57, 15.444], [6.828, 7.645, 17.106]]}, "run_times": ["melt and quench of 2 cells with the learned potential PET-MAD, 64 runs (163 atoms): 3,437 to 7,328 s each on 4 vCPUs (AMD EPYC).", "r²SCAN relaxation, 128 runs (163 atoms): 124 to 927 s each on 16 vCPUs (AMD EPYC, Intel Xeon).", "HSE06 single point, 4 runs (163 atoms): 582 to 1,084 s each on 16 vCPUs (AMD EPYC, Intel Xeon)."]}